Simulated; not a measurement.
{"formula": "Ba2CuPO", "space_group": "P2_1/m", "property": "lattice thermal conductivity", "of": {"temperature_K": 600}, "method": {"name": "the phonons' Boltzmann equation with three-phonon, four-phonon and isotope scattering, and wave-like tunnelling between branches, on forces from r²SCAN", "program": "The DFT code, phono3py 4.13 and FourPhonon 1.3, with our own scripts for the force constants", "known_error": "In our tests near 300 K, some in PBEsol, crystals that were too anharmonic for this method or had imaginary modes came out at 0.3 to 4 times the measured value."}, "notes": ["The crystal is taken as perfectly ordered, and any mixing of its elements on one kind of site, as in a solid solution, would usually lower the conductivity, and greatly if their masses differ widely.", "An element's sites are numbered in the order in which the structure lists them.", "Wavevectors q are in the reciprocal axes of the conventional cell.", "The remaining notes are on the crystal's structure and ground state.", "r²SCAN binds monovalent Cu in oxides too weakly against divalent Cu and the metal, by about 0.1 eV for each Cu atom in our test against measurement. So it makes Cu₂O unstable against CuO and Cu, though the real one is stable.", "r²SCAN puts Cu's and Ag's filled d levels too high, so such a compound's gap is typically 0.6 to 1.1 eV too narrow, and can close."], "caution": "Some of these results are doubtful; see the notes after them.", "values": {"conductivity_W_per_m_K": null}, "structure": {"cell": {"a": 6.925, "b": 4.108, "c": 8.755, "beta": 108}, "sites": [["Ba", "2e", 0.2034, 0.25, 0.3872], ["Ba", "2e", 0.2236, 0.25, 0.9672], ["Cu", "2e", 0.5178, 0.25, 0.7474], ["P", "2e", 0.6479, 0.25, 0.2955], ["O", "2e", 0.8316, 0.25, 0.8336]], "relaxed_in": "r²SCAN", "starting_structure": "a calculated one from the Alexandria database"}, "ground_state": {"method": "r²SCAN", "program": "dft", "energy_above_hull_meV_per_atom": 60, "magnetic_order": "none"}, "notes_on_the_results": {"notes": ["The conductivity isn't settled, since in displacements as large as thermal motion's at 600 K the cubic forces are 31.2% of the harmonic ones, and we trust force constants of the lattice at rest only up to 30%. The fitted force constants give no imaginary phonon.", "Its phonons' widths are on average 10.1% of their frequencies, where we trust this perturbation theory only up to 8%. The solution itself came to 1.32 W/(m K), as a mean over directions. That and the figures below may be far off, and count as no values. In our tests, crystals that were too anharmonic mostly came out at 0.4 to 0.9 times their measured conductivities, but CuI at 4 times. The force constants were fitted to the forces in 142 randomly displaced supercells, with Born charges found by perturbation theory with r²SCAN.", "By direction, the solution came to 1.11 W/(m K) along a, 1.63 along b and 1.17 along c, and its principal values are 1.08, 1.25 and 1.63. The lowest lies 23° from a.", "The heat capacity is 1.72 MJ/(m³ K). In displacements as large as classical thermal motion's, the cubic forces are 31% of the harmonic ones. The strongest bonds set that figure, which says little of a loosely held atom. Over all the modes, most of which carry little heat, the phonons' widths are on average 10.1% of their frequencies. Four-phonon collisions make 13% of the scattering of those that carry the heat.", "Half of the heat is carried by phonons below 34 cm⁻¹, and nine tenths below 97, in a spectrum that reaches 417 and whose widest gap runs from 316 to 342. Half is carried by free paths of over 20 nm, in modes that hold 0.58% of the heat capacity. Half is carried by phonons that are faster than 2.1 km/s, and half by those that live longer than 8.2 ps. These medians follow whichever modes still carry the heat, so more scattering can raise them.", "By frequency, in steps of 20 cm⁻¹ from zero, the shares of the heat are 20, 40, 19, 7, 5, 4 and 2%, with 4% above 140. By branch, counted from the lowest at each wavevector, the first 6 carry 29, 25, 24, 3, 1 and 1%, and the other 24 together 16%.", "These are the 8 modes with the largest shares of the heat on this mesh of 945 wavevectors, each with its number of equivalent wavevectors, its frequency, speed and lifetime, and their joint share: branch 1 at q = (1/9, 0, 0), ×2, 12 cm⁻¹, 2.1 km/s, 110 ps, 3.0%; branch 3 at q = (0, 1/15, 0), ×2, 26 cm⁻¹, 4.7 km/s, 22 ps, 2.9%; branch 1 at q = (0, 1/15, 0), ×2, 12 cm⁻¹, 2.2 km/s, 97 ps, 2.9%; branch 3 at q = (1/9, 0, 0), ×2, 20 cm⁻¹, 3.5 km/s, 34 ps, 2.5%; branch 3 at q = (1/9, 1/15, 0), ×4, 32 cm⁻¹, 4.2 km/s, 13 ps, 2.4%; branch 2 at q = (1/9, 0, 0), ×2, 13 cm⁻¹, 2.4 km/s, 61 ps, 2.1%; branch 3 at q = (1/9, 0, −1/7), ×2, 26 cm⁻¹, 3.8 km/s, 23 ps, 2.0%; branch 2 at q = (0, 1/15, 1/7), ×4, 19 cm⁻¹, 2.4 km/s, 32 ps, 2.0%. The modes nearest Γ also stand for the longer waves that the mesh misses, so their shares, and those of the lowest frequencies, depend on the mesh.", "It would be 13% higher without four-phonon scattering, the same with one isotope of each element, and the same by relaxation times, which treat every collision as resisting the flow. Tunnelling between modes gives 16% of it, or 0.21 W/(m K), which is left out of the shares of the heat above. Our own correction for the longest sound waves, which phono3py's mesh samples poorly, gives 13% of the conductivity. In grains of 100 nm, whose walls scatter every phonon, it is 1.03 W/(m K), or 78% as much. That includes 0.21 W/(m K) of tunnelling, which was calculated again with the walls' scattering added to the modes' widths. Of the heat in those grains, tunnelling aside, half is carried below 42 cm⁻¹ and nine tenths below 110, and the lowest three branches carry 72%. With tunnelling, the conductivity within such a grain is 0.80 W/(m K) along a, 1.32 along b and 0.92 along c. Tunnelling isn't calculated again for the mean values without four-phonon scattering and with one isotope of each element, but is held at 0.21 W/(m K).", "By the fitted force constants, the lowest optical mode at Γ is 62 cm⁻¹, moving the atoms mostly along b, with 100% of its kinetic energy on Ba (51% on Ba2 and 49% on Ba1); and the lowest mode of the waves that double the cell, at q = (1/2, 0, 1/2), is 32 cm⁻¹, with 76% of its kinetic energy on Ba (47% on Ba1 and 29% on Ba2) and 16% on Cu. Under 40 cm⁻¹ the fit can be off by tens of cm⁻¹, and can hide a weak instability. A mode can be low because its atoms are heavy, so these shares needn't show which atom is held most loosely.", "At 600 K its phonons are strongly damped. Heat then also shifts their frequencies, which is left out, and can change the value by a third or more.", "A separate calculation of its harmonic spectrum, by frozen waves, found no imaginary mode at its own wavevectors."]}, "run_times": {"this_property": ["Drawing of randomly displaced supercells: 1 s on 4 vCPUs (AMD EPYC).", "r²SCAN single point, 92 runs: from 6 s (40 atoms, 8 k-points) to 61 s (50 atoms, 24 k-points) on 16 vCPUs, summing to 19 min.", "r²SCAN single point, 54 runs: from 18 s (30 atoms, 2×2×2 k-mesh) to 33 s (30 atoms, 12 k-points) on 4 vCPUs, summing to 22 min.", "r²SCAN DFPT permittivity and Born charges with their ground state (10 atoms, 144 k-points, further k-points of its own for the field's response): 88 s on 16 vCPUs (AMD EPYC).", "phono3py and FourPhonon, phonon Boltzmann transport with three-phonon scattering and randomly sampled four-phonon processes, after a fit of force constants to given forces (10 atoms, 945 three-phonon q-points): 5.6 min on 16 vCPUs (AMD EPYC).", "Together these used 8.3 vCPU-hours."]}}